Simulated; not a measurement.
{"material": "Be on 6H-SiC(000-1)", "family": "contacts to silicon carbide", "design": {"semiconductor": "6H-SiC", "face": "(000-1)", "contact": "Be"}, "name": "Be on 6H-SiC(000-1)", "semiconductor": "6H-SiC", "semiconductor_face": "(000-1)", "contact": "Be", "contact_structure": "hcp", "contact_space_group": "P6_3/mmc", "spin": "none, so any magnetic order is left out", "terminating_element": null, "segregated_element": null, "method": "Periodic cells of alternating semiconductor and contact, each with two interfaces and its own orientation of the contact, which takes the strain. The learned potential PET-MAD chose each cell's endings and arrangement. Our DFT code then relaxed all but the semiconductor's middle in r²SCAN (PAW, 480 eV). A barrier joins r²SCAN's Fermi level to the bulk's HSE06 band edges through the electrostatic potential in that middle, with spin–orbit coupling in the valence edge. It is the named face's, and the interface energy is the mean of that face's and the opposite one's. The interface energy is against the bulk semiconductor and the strained contact, whose strain energy is the learned potential's, at the chemical potentials given, which are in the middle of any range that is left free, and against the pure element for any added atoms. That with no reservoir has each cell at the potentials that favour it least, of those that the two crystals allow. A relaxation has settled once its forces are under 0.12 eV/Å and the next step promises under 0.03 eV, or once they are under 0.35 eV/Å and two steps have gained under 0.03 eV.", "check_against_measurements": {"summary": "This method failed its comparison with measurements on such contacts. Against 8 published barriers of cleanly laid or reacted contacts on bare 6H-SiC, it was 0.39 eV off (root mean square), and 0.18 eV too high on average. Seven more, on oxygen-covered 3C-SiC, were 0.71 eV too low. Over all 15, the difference between two contacts was 0.51 eV off, which is worse than the 0.41 eV of predicting none, and had the right sign in only 12 of 23 pairs that differ by 0.2 eV or more. Most compounds, and interface energies, are unchecked. The calculated gaps are 0.11 to 0.14 eV under the measured ones in Hara's thesis (Kyoto University). So these values are this method's, and aren't known to be a real contact's.", "properties": {}}, "notes": ["on this polar face the barrier is rough, as the potential's slope in the semiconductor's middle is followed in a straight line to the face", "every interface is clean and at 0 K; the search lets the outer 3 to 4 Å of each crystal mix, which for a reactive metal can take up most or all of the contact, as that may be only 11 Å thick", "the search is short and can miss the lowest arrangement, and the barriers have no image lowering or band bending", "the k-mesh is shifted to leave out the zone's centre, so states at a band's very edge aren't sampled; a negative barrier means that the Fermi level lies in the band, and its size is rough", "VASP supplied the band edges' small steps from the k-mesh to the true extrema, and the spin–orbit shift", "the search could add or remove outer atoms, so the element that meets the contact needn't be the one that usually ends this face"], "caution": "Some of these results are doubtful; see the notes after them.", "electron_barrier_eV": 2.36, "hole_barrier_eV": 0.55, "hse06_band_gap_eV": 2.91, "interface_energy_J_per_m2": 2.07, "interface_energy_with_no_reservoir_J_per_m2": 2.1, "values_are": "means over the cells", "cells_without_a_result": 0, "barrier_standard_error_eV": 0.52, "barrier_standard_error_is": "from these cells' scatter", "chemical_potentials_against_the_elements_eV": {"Si": -0.36, "C": -0.36, "Be": 0.0}, "cells": [{"contact_face": "(0001)", "contact_strains_percent": [-0.3, -0.3], "area_angstrom2": 57.4, "formula": "C64Be98Si63", "electron_barrier_eV": 2.9, "hole_barrier_eV": 0.0, "interface_energy_J_per_m2": 2.03, "rough_electron_barrier_at_the_opposite_face_eV": 0.86, "k_mesh": [4, 4, 1], "largest_force_eV_per_angstrom": 0.082, "relaxation_settled": true, "thickest_mixed_layer_angstrom": 0.8, "contact_atoms": 98, "contact_atoms_over_3.6_angstrom_from_the_semiconductors": 71, "structure_from_the_learned_potential": {"lattice_angstrom": [[6.153, 5.329, 0.0], [-7.692, 2.664, 0.0], [1.704, -1.43, 37.332]], "species": ["Be", "Be", "Be", "Be", "Be", "Be", "Be", "Be", "Be", "Be", "Be", "Be", "Be", "Be", "Be", "Be", "Be", "Be", "Be", "Be", "Be", "Be", "Be", "Be", "Be", "Be", "Si", "Si", "Si", "Si", "Si", "Si", "Si", "C", "C", "C", "C", "C", "C", "C", "Si", "Si", "Si", "Si", "Si", "Si", "Si", "C", "C", "C", "C", "C", "C", "C", "Si", "Si", "Si", "Si", "Si", "Si", "Si", "C", "C", "C", "C", "C", "C", "C", "Si", "Si", "Si", "Si", "Si", "Si", "Si", "C", "C", "C", "C", "C", "C", "C", "Si", "Si", "Si", "Si", "Si", "Si", "Si", "C", "C", "C", "C", "C", "C", "C", "Si", "Si", "Si", "Si", "Si", "Si", "Si", "C", "C", "C", "C", "C", "C", "C", "Si", "Si", "Si", "Si", "Si", "Si", "Si", "C", "C", "C", "C", "C", "C", "C", "Si", "Si", "Si", "Si", "Si", "Si", "Si", "C", "C", "C", "C", "C", "C", "C", "Si", "Si", "Si", "Si", "Si", "Si", "Si", "C", "C", "C", "C", "C", "C", "C", "Be", "Be", "Be", "Be", "Be", "Be", "Be", "C", "Be", "Be", "Be", "Be", "Be", "Be", "Be", "Be", "Be", "Be", "Be", "Be", "Be", "Be", "Be", "Be", "Be", "Be", "Be", "Be", "Be", "Be", "Be", "Be", "Be", "Be", "Be", "Be", "Be", "Be", "Be", "Be", "Be", "Be", "Be", "Be", "Be", "Be", "Be", "Be", "Be", "Be", "Be", "Be", "Be", "Be", "Be", "Be", "Be", "Be", "Be", "Be", "Be", "Be", "Be", "Be", "Be", "Be", "Be", "Be", "Be", "Be", "Be", "Be", "Be"], "cartesian_positions_angstrom": [[4.138, 4.589, -14.492], [-2.962, 1.314, -14.492], [1.885, 4.797, -14.492], [-2.599, 5.204, -14.437], [-0.73, 1.105, -14.442], [2.841, 2.761, -14.444], [-1.667, 3.166, -14.436], [0.949, 6.834, -14.442], [-0.368, 4.994, -14.437], [-1.309, 7.034, -14.427], [0.572, 2.962, -14.43], [-3.896, 3.368, -14.429], [-6.159, 3.567, -14.413], [3.073, 5.341, -12.733], [5.302, 5.108, -12.674], [-3.994, 2.058, -12.676], [1.756, 3.531, -12.678], [-4.959, 4.139, -12.67], [-6.26, 2.242, -12.668], [0.44, 1.654, -12.67], [-3.664, 5.979, -12.654], [-1.802, 1.854, -12.652], [0.838, 5.531, -12.652], [-2.71, 3.935, -12.589], [-0.508, 3.706, -12.591], [-1.409, 5.725, -12.585], [4.62, 4.439, -10.421], [1.532, 4.44, -10.423], [-3.076, 1.784, -10.423], [0.002, 7.104, -10.412], [-4.616, 4.447, -10.413], [-0.005, 1.775, -10.412], [-1.54, 4.441, -10.389], [3.078, 3.557, -9.777], [1.539, 6.217, -9.777], [-1.541, 0.89, -9.776], [-6.154, 3.554, -9.758], [-3.078, 3.558, -9.767], [-1.536, 6.216, -9.767], [-0.004, 3.553, -9.767], [-6.153, 3.554, -7.868], [3.078, 3.557, -7.874], [1.541, 6.218, -7.874], [-1.541, 0.889, -7.873], [-3.076, 3.554, -7.868], [-1.537, 6.219, -7.868], [0.0, 3.554, -7.868], [-1.54, 7.995, -7.251], [-4.614, 2.664, -7.251], [1.54, 2.668, -7.252], [0.001, 5.331, -7.252], [-1.538, 2.665, -7.252], [3.076, 5.331, -7.251], [-3.077, 5.331, -7.252], [-4.613, 2.664, -5.352], [-3.076, 5.33, -5.352], [-1.536, 2.665, -5.352], [0.001, 5.331, -5.352], [0.0, 0.002, -5.352], [1.54, 2.666, -5.353], [3.078, 5.33, -5.353], [-6.152, 3.553, -4.722], [3.077, 3.554, -4.721], [-3.075, 3.553, -4.722], [-1.538, 6.218, -4.722], [-1.538, 0.889, -4.721], [0.002, 3.554, -4.722], [1.54, 6.217, -4.721], [-6.153, 3.553, -2.831], [3.077, 3.553, -2.831], [-3.077, 3.553, -2.831], [-1.538, 6.217, -2.831], [-1.538, 0.888, -2.831], [0.0, 3.553, -2.831], [1.538, 6.217, -2.831], [0.0, 1.776, -2.204], [1.538, 4.441, -2.204], [-4.615, 4.441, -2.204], [4.615, 4.441, -2.204], [-3.077, 1.776, -2.204], [-1.538, 4.441, -2.204], [0.0, 7.105, -2.204], [0.0, 1.776, -0.317], [1.538, 4.441, -0.317], [-4.615, 4.441, -0.317], [4.615, 4.441, -0.317], [-3.077, 1.776, -0.317], [-1.538, 4.441, -0.317], [0.0, 7.105, -0.317], [-4.615, 2.664, 0.307], [-3.077, 5.329, 0.307], [-1.538, 2.664, 0.307], [0.0, 5.329, 0.307], [0.0, 0.0, 0.307], [1.538, 2.664, 0.307], [3.077, 5.329, 0.307], [-4.615, 2.664, 2.2], [-3.077, 5.329, 2.2], [-1.538, 2.664, 2.2], [0.0, 5.329, 2.2], [0.0, 0.0, 2.2], [1.538, 2.664, 2.2], [3.077, 5.329, 2.2], [0.0, 1.776, 2.831], [1.538, 4.441, 2.831], [-4.615, 4.441, 2.831], [4.615, 4.441, 2.831], [-3.077, 1.776, 2.831], [-1.538, 4.441, 2.831], [0.0, 7.105, 2.831], [0.001, 1.774, 4.732], [1.538, 4.438, 4.728], [-4.616, 4.44, 4.728], [4.617, 4.438, 4.728], [-3.076, 1.772, 4.728], [-1.538, 4.437, 4.728], [0.002, 7.103, 4.728], [-6.152, 3.549, 5.349], [3.077, 3.553, 5.345], [-3.079, 3.549, 5.343], [-1.536, 6.213, 5.345], [-1.539, 0.884, 5.349], [-0.0, 3.552, 5.349], [1.539, 6.214, 5.347], [-3.078, 3.547, 7.246], [-1.535, 6.212, 7.249], [3.075, 3.553, 7.25], [1.54, 6.212, 7.253], [0.002, 3.554, 7.257], [-6.15, 3.546, 7.257], [-1.545, 0.882, 7.257], [-1.541, 7.985, 7.848], [-1.54, 2.663, 7.849], [1.542, 2.662, 7.851], [-3.077, 5.325, 7.851], [-4.608, 2.654, 7.864], [0.004, 5.334, 7.869], [3.067, 5.322, 7.874], [-1.54, 2.661, 9.764], [-1.538, 7.985, 9.764], [-3.077, 5.325, 9.763], [1.541, 2.661, 9.768], [-4.608, 2.654, 9.791], [0.004, 5.332, 9.801], [3.068, 5.325, 9.809], [-6.138, 3.538, 10.324], [0.0, 3.561, 10.335], [-1.548, 0.877, 10.336], [-3.074, 3.554, 10.374], [-1.545, 6.21, 10.376], [3.081, 3.543, 10.383], [1.536, 6.218, 10.436], [-6.346, 3.693, 11.994], [-0.058, 3.254, 11.996], [-1.26, 0.98, 11.999], [-1.656, 6.08, 12.067], [-3.108, 3.704, 12.068], [3.249, 3.488, 12.074], [1.497, 6.286, 12.145], [0.033, 1.75, 12.776], [-1.953, 4.558, 13.822], [1.264, 2.358, 13.85], [-0.045, 0.373, 13.849], [-4.211, 4.73, 13.831], [-2.941, 6.594, 13.833], [-1.107, 2.488, 13.866], [-5.404, 2.834, 13.936], [-0.588, 6.415, 13.943], [-3.279, 2.612, 13.949], [0.278, 4.457, 13.958], [3.721, 5.904, 13.959], [2.466, 4.171, 13.978], [1.585, 6.173, 14.17], [2.649, 5.399, 15.784], [-2.199, 1.919, 15.719], [-4.438, 2.163, 15.777], [-6.69, 2.37, 15.712], [4.907, 5.213, 15.697], [-0.918, 3.777, 15.701], [-3.15, 3.992, 15.702], [-5.403, 4.209, 15.694], [0.04, 1.735, 15.779], [0.373, 5.638, 15.78], [-1.853, 5.834, 15.7], [3.595, 3.368, 15.707], [1.318, 3.578, 15.722], [1.58, 6.172, 17.547], [-3.261, 2.689, 17.526], [-5.521, 2.896, 17.523], [-0.078, 0.434, 17.522], [3.834, 5.966, 17.524], [-1.966, 4.538, 17.5], [-4.214, 4.73, 17.501], [1.226, 2.274, 17.525], [-1.02, 2.485, 17.526], [-0.674, 6.386, 17.524], [-2.922, 6.582, 17.498], [2.524, 4.112, 17.527], [0.276, 4.325, 17.526], [2.645, 5.418, 19.316], [-2.206, 1.934, 19.309], [-4.454, 2.14, 19.316], [-6.702, 2.346, 19.305], [4.894, 5.212, 19.296], [-0.906, 3.78, 19.303], [-3.152, 3.986, 19.298], [-5.4, 4.191, 19.302], [0.041, 1.73, 19.315], [0.397, 5.624, 19.317], [-1.852, 5.829, 19.292], [3.593, 3.369, 19.294], [1.342, 3.574, 19.309], [1.579, 6.173, 21.095], [-3.274, 2.681, 21.089], [-5.516, 2.887, 21.089], [-0.072, 0.431, 21.09], [3.824, 5.967, 21.087], [-1.968, 4.524, 21.084], [-4.217, 4.726, 21.082], [1.228, 2.272, 21.1], [-1.024, 2.478, 21.101], [-0.662, 6.376, 21.086], [-2.916, 6.577, 21.074], [2.523, 4.119, 21.089], [0.279, 4.324, 21.1]]}, "structure_relaxed_in_r2scan": {"lattice_angstrom": [[6.153, 5.329, 0.0], [-7.692, 2.664, 0.0], [1.704, -1.429, 37.376]], "species": ["Be", "Be", "Be", "Be", "Be", "Be", "Be", "Be", "Be", "Be", "Be", "Be", "Be", "Be", "Be", "Be", "Be", "Be", "Be", "Be", "Be", "Be", "Be", "Be", "Be", "Be", "Si", "Si", "Si", "Si", "Si", "Si", "Si", "C", "C", "C", "C", "C", "C", "C", "Si", "Si", "Si", "Si", "Si", "Si", "Si", "C", "C", "C", "C", "C", "C", "C", "Si", "Si", "Si", "Si", "Si", "Si", "Si", "C", "C", "C", "C", "C", "C", "C", "Si", "Si", "Si", "Si", "Si", "Si", "Si", "C", "C", "C", "C", "C", "C", "C", "Si", "Si", "Si", "Si", "Si", "Si", "Si", "C", "C", "C", "C", "C", "C", "C", "Si", "Si", "Si", "Si", "Si", "Si", "Si", "C", "C", "C", "C", "C", "C", "C", "Si", "Si", "Si", "Si", "Si", "Si", "Si", "C", "C", "C", "C", "C", "C", "C", "Si", "Si", "Si", "Si", "Si", "Si", "Si", "C", "C", "C", "C", "C", "C", "C", "Si", "Si", "Si", "Si", "Si", "Si", "Si", "C", "C", "C", "C", "C", "C", "C", "Be", "Be", "Be", "Be", "Be", "Be", "Be", "C", "Be", "Be", "Be", "Be", "Be", "Be", "Be", "Be", "Be", "Be", "Be", "Be", "Be", "Be", "Be", "Be", "Be", "Be", "Be", "Be", "Be", "Be", "Be", "Be", "Be", "Be", "Be", "Be", "Be", "Be", "Be", "Be", "Be", "Be", "Be", "Be", "Be", "Be", "Be", "Be", "Be", "Be", "Be", "Be", "Be", "Be", "Be", "Be", "Be", "Be", "Be", "Be", "Be", "Be", "Be", "Be", "Be", "Be", "Be", "Be", "Be", "Be", "Be", "Be", "Be"], "cartesian_positions_angstrom": [[4.15, 4.596, -14.496], [-2.965, 1.319, -14.502], [1.893, 4.792, -14.5], [-2.588, 5.207, -14.469], [-0.728, 1.109, -14.472], [2.852, 2.76, -14.466], [-1.668, 3.168, -14.477], [0.953, 6.834, -14.46], [-0.361, 4.986, -14.473], [-1.3, 7.038, -14.456], [0.572, 2.954, -14.473], [-3.89, 3.371, -14.466], [-6.154, 3.571, -14.451], [3.064, 5.342, -12.754], [5.314, 5.105, -12.683], [-4.007, 2.08, -12.673], [1.738, 3.512, -12.679], [-4.957, 4.148, -12.66], [-6.263, 2.235, -12.657], [0.426, 1.651, -12.658], [-3.642, 5.982, -12.701], [-1.824, 1.875, -12.682], [0.819, 5.51, -12.68], [-2.707, 3.947, -12.676], [-0.53, 3.703, -12.666], [-1.408, 5.712, -12.678], [4.621, 4.44, -10.404], [1.537, 4.435, -10.404], [-3.079, 1.78, -10.402], [0.001, 7.116, -10.412], [-4.624, 4.435, -10.414], [0.009, 1.771, -10.414], [-1.537, 4.441, -10.389], [3.081, 3.551, -9.772], [1.536, 6.213, -9.77], [-1.539, 0.891, -9.772], [-6.154, 3.552, -9.74], [-3.078, 3.556, -9.763], [-1.535, 6.216, -9.763], [-0.001, 3.55, -9.762], [-6.153, 3.553, -7.857], [3.079, 3.553, -7.865], [1.538, 6.215, -7.864], [-1.539, 0.889, -7.864], [-3.075, 3.554, -7.86], [-1.538, 6.216, -7.86], [-0.002, 3.554, -7.86], [-1.54, 7.992, -7.252], [-4.613, 2.663, -7.252], [1.539, 2.667, -7.252], [-0.0, 5.33, -7.251], [-1.538, 2.664, -7.251], [3.077, 5.328, -7.254], [-3.077, 5.329, -7.251], [-4.614, 2.664, -5.348], [-3.077, 5.329, -5.347], [-1.538, 2.664, -5.347], [0.0, 5.33, -5.346], [-0.001, -0.0, -5.347], [1.538, 2.666, -5.348], [3.077, 5.329, -5.348], [-6.153, 3.553, -4.731], [3.077, 3.553, -4.729], [-3.076, 3.553, -4.729], [-1.538, 6.217, -4.729], [-1.538, 0.888, -4.729], [-0.0, 3.553, -4.729], [1.539, 6.217, -4.729], [-6.153, 3.553, -2.831], [3.077, 3.553, -2.831], [-3.077, 3.553, -2.831], [-1.538, 6.217, -2.831], [-1.538, 0.888, -2.831], [0.0, 3.553, -2.831], [1.538, 6.217, -2.831], [0.0, 1.776, -2.204], [1.538, 4.441, -2.204], [-4.615, 4.441, -2.204], [4.615, 4.441, -2.204], [-3.077, 1.776, -2.204], [-1.538, 4.441, -2.204], [0.0, 7.105, -2.204], [0.0, 1.776, -0.317], [1.538, 4.441, -0.317], [-4.615, 4.441, -0.317], [4.615, 4.441, -0.317], [-3.077, 1.776, -0.317], [-1.538, 4.441, -0.317], [0.0, 7.105, -0.317], [-4.615, 2.664, 0.307], [-3.077, 5.329, 0.307], [-1.538, 2.664, 0.307], [0.0, 5.329, 0.307], [0.0, 0.0, 0.307], [1.538, 2.664, 0.307], [3.077, 5.329, 0.307], [-4.615, 2.664, 2.2], [-3.077, 5.329, 2.2], [-1.538, 2.664, 2.2], [0.0, 5.329, 2.2], [0.0, 0.0, 2.2], [1.538, 2.664, 2.2], [3.077, 5.329, 2.2], [0.0, 1.776, 2.831], [1.538, 4.441, 2.831], [-4.615, 4.441, 2.831], [4.615, 4.441, 2.831], [-3.077, 1.776, 2.831], [-1.538, 4.441, 2.831], [0.0, 7.105, 2.831], [-0.0, 1.774, 4.729], [1.539, 4.439, 4.726], [-4.615, 4.439, 4.726], [4.616, 4.439, 4.726], [-3.078, 1.774, 4.726], [-1.538, 4.438, 4.725], [0.001, 7.102, 4.726], [-6.151, 3.55, 5.345], [3.079, 3.552, 5.343], [-3.077, 3.552, 5.342], [-1.537, 6.214, 5.343], [-1.54, 0.886, 5.346], [0.001, 3.553, 5.346], [1.539, 6.215, 5.345], [-3.078, 3.545, 7.237], [-1.535, 6.209, 7.239], [3.078, 3.551, 7.239], [1.539, 6.21, 7.244], [0.002, 3.552, 7.245], [-6.148, 3.543, 7.243], [-1.544, 0.881, 7.246], [-1.538, 7.985, 7.846], [-1.539, 2.664, 7.85], [1.545, 2.661, 7.849], [-3.075, 5.324, 7.854], [-4.606, 2.655, 7.863], [0.003, 5.332, 7.867], [3.071, 5.323, 7.87], [-1.536, 2.664, 9.754], [-1.537, 7.984, 9.748], [-3.074, 5.324, 9.758], [1.546, 2.66, 9.752], [-4.609, 2.653, 9.777], [0.009, 5.327, 9.784], [3.073, 5.328, 9.79], [-6.142, 3.537, 10.323], [0.006, 3.554, 10.338], [-1.543, 0.88, 10.334], [-3.072, 3.552, 10.38], [-1.541, 6.21, 10.377], [3.083, 3.542, 10.383], [1.539, 6.214, 10.422], [-6.392, 3.687, 11.97], [0.008, 3.22, 11.984], [-1.242, 1.021, 11.977], [-1.596, 6.09, 12.042], [-3.156, 3.643, 12.05], [3.223, 3.54, 12.052], [1.498, 6.252, 12.112], [0.032, 1.744, 12.79], [-1.955, 4.562, 13.836], [1.274, 2.362, 13.83], [-0.056, 0.359, 13.832], [-4.21, 4.716, 13.831], [-2.954, 6.584, 13.825], [-1.116, 2.491, 13.858], [-5.398, 2.829, 13.902], [-0.594, 6.422, 13.939], [-3.278, 2.614, 13.956], [0.266, 4.46, 13.941], [3.699, 5.896, 13.924], [2.444, 4.181, 13.96], [1.576, 6.17, 14.141], [2.652, 5.402, 15.78], [-2.183, 1.914, 15.713], [-4.433, 2.163, 15.774], [-6.688, 2.373, 15.715], [4.916, 5.22, 15.7], [-0.916, 3.769, 15.702], [-3.142, 3.996, 15.712], [-5.399, 4.202, 15.702], [0.047, 1.736, 15.768], [0.372, 5.642, 15.777], [-1.849, 5.833, 15.706], [3.596, 3.375, 15.716], [1.318, 3.578, 15.725], [1.571, 6.179, 17.551], [-3.272, 2.695, 17.534], [-5.524, 2.9, 17.526], [-0.083, 0.442, 17.53], [3.823, 5.971, 17.528], [-1.974, 4.545, 17.517], [-4.221, 4.737, 17.512], [1.223, 2.284, 17.53], [-1.029, 2.49, 17.529], [-0.679, 6.386, 17.535], [-2.923, 6.584, 17.513], [2.517, 4.126, 17.536], [0.269, 4.334, 17.536], [2.65, 5.418, 19.334], [-2.2, 1.935, 19.322], [-4.452, 2.143, 19.332], [-6.701, 2.346, 19.318], [4.899, 5.215, 19.309], [-0.899, 3.782, 19.324], [-3.149, 3.988, 19.317], [-5.397, 4.193, 19.314], [0.048, 1.731, 19.329], [0.399, 5.626, 19.332], [-1.844, 5.834, 19.309], [3.601, 3.366, 19.305], [1.346, 3.57, 19.322], [1.573, 6.178, 21.119], [-3.279, 2.69, 21.118], [-5.524, 2.893, 21.116], [-0.082, 0.445, 21.117], [3.82, 5.977, 21.115], [-1.97, 4.538, 21.103], [-4.226, 4.731, 21.11], [1.215, 2.281, 21.113], [-1.028, 2.495, 21.111], [-0.667, 6.38, 21.11], [-2.919, 6.583, 21.098], [2.517, 4.123, 21.115], [0.277, 4.334, 21.106]]}}, {"contact_face": "(0001)", "contact_strains_percent": [-0.3, -0.3], "area_angstrom2": 57.4, "formula": "C64Be111Si63", "electron_barrier_eV": 2.85, "hole_barrier_eV": 0.06, "interface_energy_J_per_m2": 2.06, "rough_electron_barrier_at_the_opposite_face_eV": 1.08, "k_mesh": [4, 4, 1], "largest_force_eV_per_angstrom": 0.084, "relaxation_settled": true, "thickest_mixed_layer_angstrom": 0.8, "contact_atoms": 111, "contact_atoms_over_3.6_angstrom_from_the_semiconductors": 81, "structure_from_the_learned_potential": {"lattice_angstrom": [[6.153, 5.329, 0.0], [-7.692, 2.664, 0.0], [2.912, 2.411, 39.126]], "species": ["Be", "Be", "Be", "Be", "Be", "Be", "Be", "Be", "Be", "Be", "Be", "Be", "Be", "Be", "Be", "Be", "Be", "Be", "Be", "Be", "Be", "Be", "Be", "Be", "Be", "Be", "Si", "Si", "Si", "Si", "Si", "Si", "Si", "C", "C", "C", "C", "C", "C", "C", "Si", "Si", "Si", "Si", "Si", "Si", "Si", "C", "C", "C", "C", "C", "C", "C", "Si", "Si", "Si", "Si", "Si", "Si", "Si", "C", "C", "C", "C", "C", "C", "C", "Si", "Si", "Si", "Si", "Si", "Si", "Si", "C", "C", "C", "C", "C", "C", "C", "Si", "Si", "Si", "Si", "Si", "Si", "Si", "C", "C", "C", "C", "C", "C", "C", "Si", "Si", "Si", "Si", "Si", "Si", "Si", "C", "C", "C", "C", "C", "C", "C", "Si", "Si", "Si", "Si", "Si", "Si", "Si", "C", "C", "C", "C", "C", "C", "C", "Si", "Si", "Si", "Si", "Si", "Si", "Si", "C", "C", "C", "C", "C", "C", "C", "Si", "Si", "Si", "Si", "Si", "Si", "Si", "C", "C", "C", "C", "C", "C", "C", "Be", "Be", "Be", "Be", "Be", "Be", "Be", "C", "Be", "Be", "Be", "Be", "Be", "Be", "Be", "Be", "Be", "Be", "Be", "Be", "Be", "Be", "Be", "Be", "Be", "Be", "Be", "Be", "Be", "Be", "Be", "Be", "Be", "Be", "Be", "Be", "Be", "Be", "Be", "Be", "Be", "Be", "Be", "Be", "Be", "Be", "Be", "Be", "Be", "Be", "Be", "Be", "Be", "Be", "Be", "Be", "Be", "Be", "Be", "Be", "Be", "Be", "Be", "Be", "Be", "Be", "Be", "Be", "Be", "Be", "Be", "Be", "Be", "Be", "Be", "Be", "Be", "Be", "Be", "Be", "Be", "Be", "Be", "Be", "Be", "Be"], "cartesian_positions_angstrom": [[4.626, 4.461, -14.485], [-1.295, 3.636, -14.451], [0.718, 4.672, -14.451], [-5.211, 3.835, -14.452], [0.608, 2.41, -14.45], [-3.305, 2.634, -14.449], [0.856, 6.912, -14.45], [2.726, 5.682, -14.428], [-3.176, 4.869, -14.431], [-7.212, 2.829, -14.429], [2.622, 3.444, -14.418], [-1.185, 5.896, -14.418], [-1.404, 1.374, -14.418], [-4.501, 4.894, -12.687], [-0.418, 6.999, -12.686], [-2.745, 1.488, -12.686], [1.332, 3.548, -12.666], [-0.675, 2.443, -12.663], [-0.628, 4.729, -12.663], [-4.605, 2.687, -12.667], [3.342, 4.53, -12.631], [-2.487, 5.98, -12.629], [5.328, 5.54, -12.625], [-2.556, 3.722, -12.602], [1.422, 5.725, -12.592], [1.165, 1.278, -12.597], [1.546, 4.438, -10.417], [-1.539, 4.452, -10.417], [-0.009, 1.772, -10.415], [-4.621, 4.434, -10.411], [4.614, 4.442, -10.408], [-3.081, 1.785, -10.409], [0.007, 7.105, -10.408], [-0.001, 3.554, -9.782], [-3.075, 3.557, -9.771], [-6.157, 3.554, -9.77], [1.539, 6.216, -9.771], [3.078, 3.554, -9.766], [-1.54, 0.887, -9.766], [-1.541, 6.222, -9.765], [0.0, 3.554, -7.876], [-3.073, 3.556, -7.871], [-6.155, 3.556, -7.87], [3.079, 3.554, -7.867], [1.539, 6.216, -7.871], [-1.538, 0.888, -7.867], [-1.539, 6.22, -7.867], [-4.615, 2.666, -7.258], [1.538, 2.668, -7.252], [-1.536, 2.665, -7.253], [-0.0, 5.329, -7.253], [3.077, 5.33, -7.249], [-7.691, 2.666, -7.249], [-3.076, 5.33, -7.249], [-4.613, 2.666, -5.354], [-3.076, 5.33, -5.351], [-1.536, 2.666, -5.352], [0.001, 5.329, -5.353], [0.002, 0.001, -5.351], [1.54, 2.666, -5.352], [3.078, 5.331, -5.35], [-6.152, 3.553, -4.722], [3.077, 3.554, -4.721], [-3.075, 3.553, -4.722], [-1.537, 6.217, -4.721], [-1.537, 0.889, -4.721], [0.002, 3.553, -4.722], [1.538, 6.218, -4.722], [-6.153, 3.553, -2.831], [3.077, 3.553, -2.831], [-3.077, 3.553, -2.831], [-1.538, 6.217, -2.831], [-1.538, 0.888, -2.831], [0.0, 3.553, -2.831], [1.538, 6.217, -2.831], [0.0, 1.776, -2.204], [1.538, 4.441, -2.204], [-4.615, 4.441, -2.204], [4.615, 4.441, -2.204], [-3.077, 1.776, -2.204], [-1.538, 4.441, -2.204], [0.0, 7.105, -2.204], [0.0, 1.776, -0.317], [1.538, 4.441, -0.317], [-4.615, 4.441, -0.317], [4.615, 4.441, -0.317], [-3.077, 1.776, -0.317], [-1.538, 4.441, -0.317], [0.0, 7.105, -0.317], [-4.615, 2.664, 0.307], [-3.077, 5.329, 0.307], [-1.538, 2.664, 0.307], [0.0, 5.329, 0.307], [0.0, 0.0, 0.307], [1.538, 2.664, 0.307], [3.077, 5.329, 0.307], [-4.615, 2.664, 2.2], [-3.077, 5.329, 2.2], [-1.538, 2.664, 2.2], [0.0, 5.329, 2.2], [0.0, 0.0, 2.2], [1.538, 2.664, 2.2], [3.077, 5.329, 2.2], [0.0, 1.776, 2.831], [1.538, 4.441, 2.831], [-4.615, 4.441, 2.831], [4.615, 4.441, 2.831], [-3.077, 1.776, 2.831], [-1.538, 4.441, 2.831], [0.0, 7.105, 2.831], [-0.001, 1.774, 4.73], [1.539, 4.437, 4.728], [-4.615, 4.44, 4.728], [4.616, 4.439, 4.729], [-3.077, 1.775, 4.728], [-1.537, 4.438, 4.727], [-0.0, 7.102, 4.728], [-6.152, 3.55, 5.345], [3.079, 3.551, 5.35], [-3.076, 3.553, 5.345], [-1.539, 6.212, 5.347], [-1.541, 0.885, 5.349], [0.0, 3.551, 5.348], [1.539, 6.213, 5.344], [1.539, 6.21, 7.247], [-3.075, 3.552, 7.248], [-6.151, 3.547, 7.251], [-1.539, 6.21, 7.252], [0.002, 3.552, 7.254], [3.077, 3.552, 7.256], [-1.546, 0.884, 7.257], [-1.542, 7.985, 7.845], [-4.606, 2.655, 7.845], [1.541, 2.662, 7.853], [-1.54, 2.665, 7.855], [0.002, 5.33, 7.865], [3.067, 5.324, 7.873], [-3.078, 5.326, 7.874], [-1.537, 7.985, 9.756], [-4.611, 2.656, 9.757], [1.539, 2.655, 9.771], [-1.538, 2.663, 9.773], [0.007, 5.323, 9.791], [-3.078, 5.329, 9.802], [3.064, 5.335, 9.806], [-6.135, 3.532, 10.313], [-1.547, 0.878, 10.336], [0.005, 3.553, 10.358], [-3.08, 3.549, 10.382], [-1.534, 6.212, 10.382], [3.071, 3.552, 10.394], [1.529, 6.229, 10.41], [-1.269, 0.985, 11.992], [-6.302, 3.513, 12.004], [0.043, 3.229, 12.024], [-1.369, 6.172, 12.064], [-3.207, 3.511, 12.069], [3.052, 3.633, 12.074], [1.344, 6.465, 12.109], [0.089, 1.661, 12.808], [-0.232, 7.168, 13.826], [-0.343, 5.013, 13.843], [-4.448, 2.938, 13.843], [-2.624, 1.79, 13.892], [3.532, 4.861, 13.905], [1.598, 3.862, 13.922], [-4.276, 5.23, 13.927], [-0.616, 0.507, 13.95], [1.388, 1.585, 13.982], [-2.387, 4.013, 13.977], [-0.529, 2.788, 13.999], [-2.284, 6.24, 13.986], [1.645, 6.03, 14.123], [-1.679, 5.085, 15.741], [-3.712, 4.069, 15.736], [-5.727, 3.027, 15.71], [-1.567, 7.363, 15.734], [4.118, 3.666, 15.736], [2.097, 2.634, 15.739], [0.085, 1.612, 15.835], [4.223, 5.94, 15.726], [2.245, 4.89, 15.774], [0.236, 3.868, 15.732], [-1.805, 2.837, 15.744], [-3.829, 1.839, 15.763], [0.308, 6.107, 15.75], [-0.385, 5.021, 17.531], [-2.403, 4.003, 17.537], [-4.416, 2.983, 17.528], [-0.27, 7.282, 17.524], [-2.276, 6.254, 17.535], [-4.288, 5.238, 17.533], [1.39, 1.545, 17.55], [-0.624, 0.517, 17.552], [3.527, 4.827, 17.539], [1.51, 3.797, 17.54], [-0.506, 2.774, 17.554], [-2.518, 1.75, 17.536], [1.626, 6.052, 17.55], [-1.69, 5.095, 19.321], [-3.701, 4.072, 19.32], [-5.713, 3.044, 19.314], [-1.571, 7.349, 19.32], [4.111, 3.66, 19.322], [2.099, 2.637, 19.322], [0.086, 1.611, 19.337], [4.227, 5.917, 19.321], [2.217, 4.892, 19.328], [0.206, 3.866, 19.32], [-1.808, 2.843, 19.324], [-3.82, 1.817, 19.325], [0.323, 6.12, 19.322], [-0.388, 5.028, 21.104], [-2.4, 4.002, 21.104], [-4.411, 2.978, 21.106], [-0.27, 7.282, 21.104], [-2.282, 6.256, 21.103], [-4.293, 5.232, 21.106], [1.387, 1.542, 21.104], [-0.625, 0.516, 21.112], [3.516, 4.823, 21.106], [1.504, 3.797, 21.109], [-0.507, 2.773, 21.111], [-2.519, 1.747, 21.105], [1.624, 6.052, 21.108], [-1.692, 5.095, 22.889], [-3.705, 4.07, 22.886], [-5.713, 3.044, 22.89], [-1.573, 7.351, 22.886], [4.108, 3.658, 22.895], [2.095, 2.638, 22.892], [0.082, 1.61, 22.894], [4.225, 5.913, 22.892], [2.212, 4.891, 22.892], [0.203, 3.864, 22.887], [-1.809, 2.843, 22.897], [-3.82, 1.816, 22.891], [0.318, 6.119, 22.896]]}, "structure_relaxed_in_r2scan": {"lattice_angstrom": [[6.153, 5.329, 0.0], [-7.692, 2.664, 0.0], [2.92, 2.414, 39.163]], "species": ["Be", "Be", "Be", "Be", "Be", "Be", "Be", "Be", "Be", "Be", "Be", "Be", "Be", "Be", "Be", "Be", "Be", "Be", "Be", "Be", "Be", "Be", "Be", "Be", "Be", "Be", "Si", "Si", "Si", "Si", "Si", "Si", "Si", "C", "C", "C", "C", "C", "C", "C", "Si", "Si", "Si", "Si", "Si", "Si", "Si", "C", "C", "C", "C", "C", "C", "C", "Si", "Si", "Si", "Si", "Si", "Si", "Si", "C", "C", "C", "C", "C", "C", "C", "Si", "Si", "Si", "Si", "Si", "Si", "Si", "C", "C", "C", "C", "C", "C", "C", "Si", "Si", "Si", "Si", "Si", "Si", "Si", "C", "C", "C", "C", "C", "C", "C", "Si", "Si", "Si", "Si", "Si", "Si", "Si", "C", "C", "C", "C", "C", "C", "C", "Si", "Si", "Si", "Si", "Si", "Si", "Si", "C", "C", "C", "C", "C", "C", "C", "Si", "Si", "Si", "Si", "Si", "Si", "Si", "C", "C", "C", "C", "C", "C", "C", "Si", "Si", "Si", "Si", "Si", "Si", "Si", "C", "C", "C", "C", "C", "C", "C", "Be", "Be", "Be", "Be", "Be", "Be", "Be", "C", "Be", "Be", "Be", "Be", "Be", "Be", "Be", "Be", "Be", "Be", "Be", "Be", "Be", "Be", "Be", "Be", "Be", "Be", "Be", "Be", "Be", "Be", "Be", "Be", "Be", "Be", "Be", "Be", "Be", "Be", "Be", "Be", "Be", "Be", "Be", "Be", "Be", "Be", "Be", "Be", "Be", "Be", "Be", "Be", "Be", "Be", "Be", "Be", "Be", "Be", "Be", "Be", "Be", "Be", "Be", "Be", "Be", "Be", "Be", "Be", "Be", "Be", "Be", "Be", "Be", "Be", "Be", "Be", "Be", "Be", "Be", "Be", "Be", "Be", "Be", "Be", "Be", "Be"], "cartesian_positions_angstrom": [[4.616, 4.453, -14.487], [-1.305, 3.633, -14.468], [0.717, 4.664, -14.471], [-5.206, 3.841, -14.463], [0.592, 2.406, -14.469], [-3.313, 2.613, -14.47], [0.833, 6.909, -14.469], [2.715, 5.682, -14.452], [-3.189, 4.865, -14.454], [-7.22, 2.825, -14.457], [2.606, 3.44, -14.45], [-1.193, 5.886, -14.444], [-1.41, 1.374, -14.457], [-4.504, 4.891, -12.674], [-0.418, 7.001, -12.678], [-2.74, 1.486, -12.676], [1.335, 3.548, -12.665], [-0.671, 2.44, -12.676], [-0.627, 4.719, -12.672], [-4.598, 2.683, -12.698], [3.359, 4.536, -12.665], [-2.493, 5.984, -12.666], [5.327, 5.526, -12.656], [-2.548, 3.723, -12.648], [1.416, 5.714, -12.652], [1.165, 1.281, -12.648], [1.54, 4.433, -10.411], [-1.53, 4.449, -10.407], [-0.007, 1.782, -10.41], [-4.61, 4.449, -10.41], [4.615, 4.444, -10.395], [-3.074, 1.775, -10.41], [-0.004, 7.107, -10.41], [0.001, 3.554, -9.758], [-3.071, 3.554, -9.772], [-6.151, 3.559, -9.775], [1.537, 6.217, -9.774], [3.079, 3.56, -9.755], [-1.534, 0.889, -9.757], [-1.541, 6.219, -9.757], [0.001, 3.554, -7.86], [-3.071, 3.555, -7.87], [-6.154, 3.558, -7.871], [3.079, 3.556, -7.858], [1.539, 6.216, -7.871], [-1.536, 0.889, -7.859], [-1.538, 6.22, -7.859], [-4.613, 2.666, -7.262], [1.541, 2.666, -7.25], [-1.537, 2.666, -7.249], [0.001, 5.331, -7.251], [3.077, 5.332, -7.249], [-7.688, 2.667, -7.249], [-3.075, 5.329, -7.248], [-4.614, 2.666, -5.354], [-3.076, 5.33, -5.347], [-1.538, 2.666, -5.348], [0.002, 5.33, -5.348], [0.001, 0.001, -5.348], [1.54, 2.665, -5.348], [3.078, 5.33, -5.348], [-6.152, 3.553, -4.729], [3.078, 3.554, -4.728], [-3.076, 3.553, -4.729], [-1.537, 6.218, -4.728], [-1.537, 0.89, -4.728], [0.001, 3.554, -4.728], [1.54, 6.219, -4.729], [-6.153, 3.553, -2.831], [3.077, 3.553, -2.831], [-3.077, 3.553, -2.831], [-1.538, 6.217, -2.831], [-1.538, 0.888, -2.831], [0.0, 3.553, -2.831], [1.538, 6.217, -2.831], [0.0, 1.776, -2.204], [1.538, 4.441, -2.204], [-4.615, 4.441, -2.204], [4.615, 4.441, -2.204], [-3.077, 1.776, -2.204], [-1.538, 4.441, -2.204], [0.0, 7.105, -2.204], [0.0, 1.776, -0.317], [1.538, 4.441, -0.317], [-4.615, 4.441, -0.317], [4.615, 4.441, -0.317], [-3.077, 1.776, -0.317], [-1.538, 4.441, -0.317], [0.0, 7.105, -0.317], [-4.615, 2.664, 0.307], [-3.077, 5.329, 0.307], [-1.538, 2.664, 0.307], [0.0, 5.329, 0.307], [0.0, 0.0, 0.307], [1.538, 2.664, 0.307], [3.077, 5.329, 0.307], [-4.615, 2.664, 2.2], [-3.077, 5.329, 2.2], [-1.538, 2.664, 2.2], [0.0, 5.329, 2.2], [0.0, 0.0, 2.2], [1.538, 2.664, 2.2], [3.077, 5.329, 2.2], [0.0, 1.776, 2.831], [1.538, 4.441, 2.831], [-4.615, 4.441, 2.831], [4.615, 4.441, 2.831], [-3.077, 1.776, 2.831], [-1.538, 4.441, 2.831], [0.0, 7.105, 2.831], [-0.0, 1.774, 4.726], [1.54, 4.438, 4.725], [-4.615, 4.439, 4.725], [4.617, 4.437, 4.726], [-3.077, 1.774, 4.725], [-1.538, 4.438, 4.724], [0.0, 7.102, 4.725], [-6.152, 3.55, 5.343], [3.079, 3.551, 5.346], [-3.076, 3.553, 5.343], [-1.537, 6.212, 5.346], [-1.539, 0.885, 5.346], [0.001, 3.552, 5.344], [1.539, 6.214, 5.342], [1.54, 6.209, 7.237], [-3.075, 3.549, 7.238], [-6.15, 3.543, 7.238], [-1.536, 6.206, 7.242], [0.003, 3.551, 7.241], [3.079, 3.549, 7.244], [-1.542, 0.882, 7.243], [-1.539, 7.983, 7.845], [-4.606, 2.655, 7.847], [1.543, 2.659, 7.849], [-1.536, 2.664, 7.85], [0.005, 5.328, 7.866], [3.071, 5.324, 7.868], [-3.075, 5.325, 7.872], [-1.534, 7.979, 9.744], [-4.608, 2.652, 9.748], [1.544, 2.656, 9.752], [-1.535, 2.661, 9.754], [0.013, 5.322, 9.78], [-3.076, 5.322, 9.788], [3.072, 5.33, 9.783], [-6.137, 3.529, 10.31], [-1.542, 0.878, 10.332], [0.008, 3.55, 10.352], [-3.077, 3.541, 10.378], [-1.531, 6.209, 10.389], [3.074, 3.548, 10.388], [1.538, 6.222, 10.407], [-1.26, 1.008, 11.975], [-6.348, 3.566, 11.966], [0.048, 3.195, 12.0], [-1.425, 6.072, 12.049], [-3.185, 3.474, 12.044], [3.07, 3.651, 12.051], [1.484, 6.394, 12.091], [0.075, 1.661, 12.812], [-0.243, 7.161, 13.88], [-0.341, 5.008, 13.842], [-4.482, 2.943, 13.829], [-2.662, 1.796, 13.874], [3.523, 4.889, 13.891], [1.607, 3.88, 13.913], [-4.288, 5.264, 13.92], [-0.632, 0.499, 13.934], [1.385, 1.577, 13.964], [-2.407, 4.027, 13.947], [-0.557, 2.801, 13.97], [-2.276, 6.252, 13.98], [1.619, 6.038, 14.12], [-1.673, 5.1, 15.739], [-3.712, 4.073, 15.734], [-5.732, 3.028, 15.72], [-1.572, 7.374, 15.736], [4.12, 3.678, 15.74], [2.1, 2.648, 15.739], [0.078, 1.622, 15.818], [4.228, 5.96, 15.727], [2.252, 4.897, 15.767], [0.238, 3.864, 15.727], [-1.803, 2.852, 15.742], [-3.834, 1.85, 15.761], [0.307, 6.099, 15.762], [-0.394, 5.022, 17.536], [-2.405, 4.006, 17.543], [-4.421, 2.978, 17.538], [-0.274, 7.276, 17.538], [-2.28, 6.248, 17.546], [-4.295, 5.24, 17.541], [1.387, 1.54, 17.543], [-0.627, 0.517, 17.553], [3.522, 4.829, 17.542], [1.505, 3.797, 17.544], [-0.512, 2.776, 17.556], [-2.522, 1.754, 17.533], [1.621, 6.048, 17.554], [-1.687, 5.105, 19.332], [-3.696, 4.08, 19.324], [-5.712, 3.053, 19.329], [-1.569, 7.36, 19.332], [4.11, 3.669, 19.336], [2.101, 2.645, 19.337], [0.087, 1.622, 19.346], [4.229, 5.926, 19.333], [2.219, 4.899, 19.334], [0.207, 3.873, 19.33], [-1.804, 2.853, 19.336], [-3.817, 1.822, 19.331], [0.325, 6.125, 19.338], [-0.394, 5.026, 21.116], [-2.403, 4.0, 21.121], [-4.418, 2.975, 21.126], [-0.272, 7.28, 21.12], [-2.284, 6.252, 21.122], [-4.297, 5.232, 21.12], [1.383, 1.538, 21.111], [-0.629, 0.515, 21.128], [3.511, 4.825, 21.117], [1.502, 3.793, 21.118], [-0.511, 2.772, 21.128], [-2.518, 1.747, 21.115], [1.62, 6.046, 21.122], [-1.69, 5.104, 22.909], [-3.698, 4.078, 22.906], [-5.713, 3.05, 22.906], [-1.572, 7.357, 22.913], [4.108, 3.67, 22.915], [2.101, 2.644, 22.914], [0.084, 1.623, 22.91], [4.231, 5.924, 22.911], [2.218, 4.897, 22.908], [0.204, 3.874, 22.911], [-1.805, 2.848, 22.912], [-3.82, 1.824, 22.905], [0.326, 6.127, 22.915]]}}, {"contact_face": "(0001)", "contact_strains_percent": [2.7, 2.7], "area_angstrom2": 32.8, "formula": "C36Be61Si36", "electron_barrier_eV": 1.32, "hole_barrier_eV": 1.59, "interface_energy_J_per_m2": 2.12, "rough_electron_barrier_at_the_opposite_face_eV": 1.36, "k_mesh": [6, 6, 1], "largest_force_eV_per_angstrom": 0.087, "relaxation_settled": true, "thickest_mixed_layer_angstrom": 0.0, "contact_atoms": 61, "contact_atoms_over_3.6_angstrom_from_the_semiconductors": 46, "structure_from_the_learned_potential": {"lattice_angstrom": [[6.153, 0.0, 0.0], [3.077, 5.329, 0.0], [-1.99, -2.308, 38.918]], "species": ["Be", "Be", "Be", "Be", "Be", "Be", "Be", "Be", "Be", "Be", "Be", "Be", "Be", "Be", "Si", "Si", "Si", "Si", "C", "C", "C", "C", "Si", "Si", "Si", "Si", "C", "C", "C", "C", "Si", "Si", "Si", "Si", "C", "C", "C", "C", "Si", "Si", "Si", "Si", "C", "C", "C", "C", "Si", "Si", "Si", "Si", "C", "C", "C", "C", "Si", "Si", "Si", "Si", "C", "C", "C", "C", "Si", "Si", "Si", "Si", "C", "C", "C", "C", "Si", "Si", "Si", "Si", "C", "C", "C", "C", "Si", "Si", "Si", "Si", "C", "C", "C", "C", "Be", "Be", "Be", "Be", "Be", "Be", "Be", "Be", "Be", "Be", "Be", "Be", "Be", "Be", "Be", "Be", "Be", "Be", "Be", "Be", "Be", "Be", "Be", "Be", "Be", "Be", "Be", "Be", "Be", "Be", "Be", "Be", "Be", "Be", "Be", "Be", "Be", "Be", "Be", "Be", "Be", "Be", "Be", "Be", "Be", "Be", "Be"], "cartesian_positions_angstrom": [[2.846, 1.529, -14.471], [4.61, 0.04, -14.433], [5.517, 4.571, -14.433], [0.676, 0.777, -14.419], [5.052, 2.306, -14.418], [3.287, 3.808, -14.408], [7.232, 3.048, -14.405], [8.089, 4.128, -12.681], [4.198, 4.78, -12.679], [3.682, 2.522, -12.667], [5.563, 1.052, -12.652], [3.316, 0.286, -12.665], [1.534, 1.798, -12.611], [5.905, 3.29, -12.546], [3.075, 1.772, -10.419], [4.605, 4.43, -10.415], [7.687, 4.453, -10.415], [6.17, 1.783, -10.411], [4.621, 0.895, -9.776], [6.151, 3.558, -9.772], [1.542, 0.887, -9.769], [3.07, 3.549, -9.763], [4.618, 0.894, -7.874], [3.074, 3.552, -7.87], [1.541, 0.89, -7.871], [6.152, 3.555, -7.872], [6.156, 5.331, -7.254], [3.078, 5.331, -7.254], [7.689, 2.666, -7.25], [4.615, 2.667, -7.25], [0.002, 0.001, -5.355], [1.539, 2.665, -5.352], [6.156, 5.33, -5.353], [4.616, 2.666, -5.352], [4.617, 0.889, -4.722], [6.154, 3.554, -4.721], [1.539, 0.888, -4.722], [3.077, 3.554, -4.721], [4.615, 0.888, -2.831], [6.153, 3.553, -2.831], [1.538, 0.888, -2.831], [3.077, 3.553, -2.831], [3.077, 1.776, -2.204], [4.615, 4.441, -2.204], [6.153, 1.776, -2.204], [7.692, 4.441, -2.204], [3.077, 1.776, -0.317], [4.615, 4.441, -0.317], [6.153, 1.776, -0.317], [7.692, 4.441, -0.317], [0.0, 0.0, 0.307], [1.538, 2.664, 0.307], [6.153, 5.329, 0.307], [4.615, 2.664, 0.307], [0.0, 0.0, 2.2], [1.538, 2.664, 2.2], [6.153, 5.329, 2.2], [4.615, 2.664, 2.2], [3.077, 1.776, 2.831], [4.615, 4.441, 2.831], [6.153, 1.776, 2.831], [7.692, 4.441, 2.831], [3.076, 1.773, 4.718], [4.616, 4.439, 4.718], [6.153, 1.774, 4.726], [7.691, 4.44, 4.718], [4.61, 0.884, 5.352], [6.154, 3.556, 5.35], [1.543, 0.883, 5.351], [3.076, 3.55, 5.336], [3.076, 3.549, 7.218], [6.154, 3.554, 7.24], [4.609, 0.884, 7.241], [1.541, 0.881, 7.241], [4.616, 2.663, 7.847], [6.15, -0.003, 7.847], [1.538, 2.658, 7.847], [3.076, -0.004, 7.918], [4.593, 2.681, 9.727], [3.071, 5.297, 9.727], [1.567, 2.67, 9.727], [3.079, -0.004, 9.857], [3.077, 3.549, 10.33], [6.163, 3.481, 10.417], [1.476, 0.911, 10.417], [4.671, 0.927, 10.418], [6.153, 1.775, 11.564], [3.075, 3.548, 12.024], [1.882, 0.556, 12.097], [6.266, 4.008, 12.098], [4.159, 0.752, 12.099], [6.148, 5.322, 13.742], [3.447, 2.259, 13.758], [7.924, 3.864, 13.759], [4.001, 4.515, 13.759], [5.645, 2.934, 13.82], [1.257, 1.622, 13.823], [5.389, 0.746, 13.825], [1.757, 0.244, 15.569], [3.946, 1.001, 15.57], [6.147, 1.767, 15.59], [4.382, 3.278, 15.572], [2.186, 2.541, 15.574], [6.584, 4.054, 15.569], [8.798, 4.81, 15.574], [1.313, 1.514, 17.357], [3.506, 2.274, 17.36], [5.704, 3.037, 17.356], [3.949, 4.556, 17.36], [7.904, 3.798, 17.361], [6.145, 5.319, 17.352], [5.266, 0.749, 17.358], [1.75, 0.244, 19.137], [3.947, 1.003, 19.138], [6.145, 1.766, 19.14], [4.386, 3.287, 19.138], [2.188, 2.528, 19.139], [6.583, 4.05, 19.137], [8.782, 4.811, 19.138], [1.307, 1.512, 20.92], [3.505, 2.273, 20.919], [5.704, 3.035, 20.919], [3.944, 4.557, 20.916], [7.901, 3.795, 20.92], [6.142, 5.319, 20.919], [5.264, 0.751, 20.921], [1.748, 0.247, 22.698], [3.946, 1.005, 22.708], [6.143, 1.763, 22.7], [4.384, 3.286, 22.696], [2.184, 2.526, 22.698], [6.579, 4.049, 22.702], [8.777, 4.809, 22.703]]}, "structure_relaxed_in_r2scan": {"lattice_angstrom": [[6.153, 0.0, 0.0], [3.077, 5.329, 0.0], [-1.988, -2.301, 38.953]], "species": ["Be", "Be", "Be", "Be", "Be", "Be", "Be", "Be", "Be", "Be", "Be", "Be", "Be", "Be", "Si", "Si", "Si", "Si", "C", "C", "C", "C", "Si", "Si", "Si", "Si", "C", "C", "C", "C", "Si", "Si", "Si", "Si", "C", "C", "C", "C", "Si", "Si", "Si", "Si", "C", "C", "C", "C", "Si", "Si", "Si", "Si", "C", "C", "C", "C", "Si", "Si", "Si", "Si", "C", "C", "C", "C", "Si", "Si", "Si", "Si", "C", "C", "C", "C", "Si", "Si", "Si", "Si", "C", "C", "C", "C", "Si", "Si", "Si", "Si", "C", "C", "C", "C", "Be", "Be", "Be", "Be", "Be", "Be", "Be", "Be", "Be", "Be", "Be", "Be", "Be", "Be", "Be", "Be", "Be", "Be", "Be", "Be", "Be", "Be", "Be", "Be", "Be", "Be", "Be", "Be", "Be", "Be", "Be", "Be", "Be", "Be", "Be", "Be", "Be", "Be", "Be", "Be", "Be", "Be", "Be", "Be", "Be", "Be", "Be"], "cartesian_positions_angstrom": [[2.854, 1.529, -14.484], [4.612, 0.022, -14.458], [5.499, 4.566, -14.458], [0.674, 0.774, -14.447], [5.058, 2.287, -14.448], [3.291, 3.804, -14.44], [7.235, 3.052, -14.442], [8.084, 4.124, -12.667], [4.202, 4.774, -12.667], [3.682, 2.49, -12.678], [5.569, 1.05, -12.66], [3.282, 0.278, -12.712], [1.548, 1.809, -12.673], [5.903, 3.284, -12.637], [3.087, 1.788, -10.397], [4.602, 4.453, -10.414], [7.698, 4.438, -10.414], [6.155, 1.774, -10.412], [4.617, 0.884, -9.753], [6.146, 3.556, -9.772], [1.545, 0.9, -9.754], [3.079, 3.557, -9.738], [4.618, 0.889, -7.865], [3.077, 3.555, -7.859], [1.54, 0.895, -7.865], [6.15, 3.553, -7.875], [6.153, 5.329, -7.246], [3.08, 5.333, -7.24], [7.688, 2.67, -7.24], [4.616, 2.665, -7.24], [0.001, 0.002, -5.35], [1.537, 2.667, -5.349], [6.154, 5.329, -5.352], [4.616, 2.665, -5.35], [4.615, 0.888, -4.718], [6.153, 3.554, -4.716], [1.54, 0.89, -4.718], [3.077, 3.554, -4.718], [4.615, 0.888, -2.831], [6.153, 3.553, -2.831], [1.538, 0.888, -2.831], [3.077, 3.553, -2.831], [3.077, 1.776, -2.204], [4.615, 4.441, -2.204], [6.153, 1.776, -2.204], [7.692, 4.441, -2.204], [3.077, 1.776, -0.317], [4.615, 4.441, -0.317], [6.153, 1.776, -0.317], [7.692, 4.441, -0.317], [0.0, 0.0, 0.307], [1.538, 2.664, 0.307], [6.153, 5.329, 0.307], [4.615, 2.664, 0.307], [0.0, 0.0, 2.2], [1.538, 2.664, 2.2], [6.153, 5.329, 2.2], [4.615, 2.664, 2.2], [3.077, 1.776, 2.831], [4.615, 4.441, 2.831], [6.153, 1.776, 2.831], [7.692, 4.441, 2.831], [3.076, 1.774, 4.717], [4.616, 4.44, 4.717], [6.153, 1.775, 4.725], [7.691, 4.441, 4.717], [4.611, 0.885, 5.348], [6.154, 3.555, 5.347], [1.542, 0.884, 5.347], [3.077, 3.551, 5.338], [3.077, 3.55, 7.22], [6.156, 3.556, 7.239], [4.609, 0.885, 7.239], [1.543, 0.881, 7.239], [4.617, 2.665, 7.843], [6.15, -0.002, 7.844], [1.54, 2.658, 7.844], [3.077, -0.003, 7.903], [4.59, 2.685, 9.726], [3.069, 5.292, 9.726], [1.573, 2.67, 9.727], [3.078, -0.003, 9.84], [3.078, 3.549, 10.341], [6.165, 3.487, 10.408], [1.481, 0.906, 10.409], [4.663, 0.925, 10.408], [6.148, 1.771, 11.514], [3.085, 3.547, 12.033], [1.891, 0.518, 12.082], [6.299, 4.032, 12.082], [4.122, 0.768, 12.083], [6.155, 5.32, 13.727], [3.449, 2.244, 13.754], [7.913, 3.863, 13.755], [4.012, 4.526, 13.755], [5.632, 2.925, 13.795], [1.255, 1.634, 13.802], [5.4, 0.741, 13.803], [1.758, 0.249, 15.58], [3.944, 1.0, 15.582], [6.145, 1.769, 15.58], [4.377, 3.28, 15.574], [2.183, 2.545, 15.573], [6.576, 4.06, 15.578], [8.795, 4.81, 15.574], [1.313, 1.517, 17.364], [3.504, 2.271, 17.366], [5.701, 3.036, 17.363], [3.95, 4.555, 17.363], [7.905, 3.797, 17.367], [6.146, 5.318, 17.356], [5.268, 0.746, 17.365], [1.749, 0.244, 19.148], [3.944, 1.007, 19.154], [6.144, 1.766, 19.142], [4.383, 3.288, 19.147], [2.185, 2.53, 19.146], [6.582, 4.051, 19.148], [8.782, 4.812, 19.149], [1.31, 1.511, 20.936], [3.506, 2.271, 20.932], [5.702, 3.037, 20.931], [3.947, 4.556, 20.926], [7.904, 3.796, 20.935], [6.144, 5.316, 20.929], [5.262, 0.749, 20.934], [1.75, 0.247, 22.713], [3.943, 1.006, 22.723], [6.145, 1.764, 22.717], [4.382, 3.286, 22.71], [2.179, 2.528, 22.718], [6.585, 4.047, 22.717], [8.778, 4.816, 22.718]]}}], "notes_on_the_results": {"notes": ["at hole barriers under 0.48 eV the Fermi level is inside r²SCAN's own valence band, whose holes may hold the barrier up"]}, "run_times": ["structure search with the learned potential PET-MAD, 3 runs (133 to 238 atoms): 733 to 1,966 s each on 16 vCPUs (AMD EPYC, Intel Xeon).", "r²SCAN relaxation in our DFT code, 3 runs (133 to 238 atoms): 132 to 271 s each on 16 vCPUs (Intel Xeon).", "r²SCAN single point in our DFT code (225 atoms): 905 s on 16 vCPUs (Intel Xeon).", "r²SCAN single point in our DFT code, 2 runs (133 to 238 atoms): 147 to 151 s each on 16 vCPUs (Intel Xeon)."]}